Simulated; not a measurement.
{"material": "amorphous Ti₀.₇Si₀.₃O₁.₂₂N₀.₅₂ on GaN", "family": "amorphous insulators on GaN and silicon carbide", "design": {"channel": "GaN", "host": "Ti", "guest": "Si", "share": 0.3, "nitrogen": 0.3}, "what": "one periodic stack of amorphous Ti₀.₇Si₀.₃O₁.₂₂N₀.₅₂ and GaN(0001), with two interfaces", "formula": "Ga120Ti30H18N144O59Si13", "method": "Quenched from the melt with the learned potential PET-MAD, and partly relaxed in r²SCAN with the channel's inner planes held. The barriers use this stack's line-up, HSE06 edges for the channel, and dielectric-dependent PBE0 edges for the vibrating glass. The channel is two mirrored halves, whose backs are capped with hydrogen and face each other across a gap.", "check_against_measurements": {"summary": "Barriers for holes were compared with 18 photoemission values from three groups, mostly of simple oxides on GaN. A change of insulator within one group's values was 0.63 eV off, against 1.03 eV for predicting no change, but among the metal oxides alone it was hardly better than predicting no change. Barriers for electrons failed the same check (1.6 eV off, no better than no change), and oxynitrides, the interface's own dipole and the other properties are unchecked.", "properties": {"barrier for holes": {"bar": "missed, with an error in a change of 0.63 eV, where 0.5 was allowed and predicting no change gives 1.03", "least_change_taken_as_resolved": "0.65 eV"}}, "failed": {"barrier for electrons": "an error in a change of 1.63 eV, against a bar of 0.50 and 1.60 for predicting no change"}}, "known_limit": "Against 12 measured cases on GaN and SiC, ten of this method's conduction edges were within about 0.8 eV, as often high as low. MgO's was about 3 eV too low, and that of an oxide of Al and Ti 1.5 eV too high. So a change in the barrier for electrons between insulators was no better than predicting none.", "caveats": ["By our own rule, a cell is partly crystallised if its cations' strongest Bragg peak is over half a perfect crystal's. Glassy ones have 0.15 to 0.4 of it, and some lie between.", "The hybrid's gaps of these glasses can miss those of real films by about 2 eV either way. Silica's is 9.9 eV against a measured 8.9 (Afanas'ev and Stesmans, 2000), and MgO's barriers on GaN are 2.3 eV for holes and 0.1 for electrons, against a measured 1.2 and 2.8 (Supardan and colleagues, 2019)."], "against_photoemission": "This very pair wasn't compared. In the check's TiO₂ on GaN, the insulator's conduction edge over the channel's valence edge is 0.53 eV above one group's measured value, and the barrier for holes is 0.34 eV above one group's measured value. Nitrogen moves the valence edge, and this design may miss by another amount.", "quench_ps": 14.1, "partly_crystallised": false, "strongest_bragg_peak_of_the_cations": 0.186, "barriers_ev": {"electrons": 0.843, "holes": -0.096}, "r2scan_gap_at_one_k_point_ev": 1.664, "largest_force_left_ev_angstrom": 0.078, "structure_from_learned_potential": {"lattice_angstrom": [[9.567, 5.524, 0.0], [-9.567, 5.524, 0.0], [0.0, 0.0, 45.995]], "sites_fractional": [["Ga", 0.0004, 0.5075, 0.6107], ["Ga", 0.1658, 0.8387, 0.6101], ["Ga", 0.9987, 0.002, 0.6081], ["Ga", 0.1707, 0.346, 0.609], ["Ga", 0.3339, 0.6735, 0.6083], ["Ga", 0.3391, 0.1707, 0.6133], ["Ga", 0.498, 0.5015, 0.6088], ["Ga", 0.664, 0.8364, 0.6096], ["Ga", 0.4979, 0.0014, 0.6113], ["Ga", 0.668, 0.3377, 0.6085], ["Ga", 0.8341, 0.6701, 0.61], ["Ga", 0.8386, 0.1717, 0.6107], ["N", 0.1655, 0.6722, 0.5958], ["N", 0.3342, 0.004, 0.5968], ["N", 0.1698, 0.173, 0.5986], ["N", 0.3355, 0.5082, 0.5946], ["N", 0.5008, 0.8392, 0.5953], ["N", 0.5, 0.3346, 0.5955], ["N", 0.6665, 0.6703, 0.5967], ["N", 0.8327, 0.0034, 0.5958], ["N", 0.6682, 0.1672, 0.5979], ["N", 0.8351, 0.5046, 0.5953], ["N", 0.9994, 0.8369, 0.5949], ["N", 0.9991, 0.3392, 0.5962], ["Ga", 0.1661, 0.6674, 0.5535], ["Ga", 0.3336, 0.0007, 0.5542], ["Ga", 0.1682, 0.1677, 0.5544], ["Ga", 0.3339, 0.5013, 0.5528], ["Ga", 0.5002, 0.8343, 0.5533], ["Ga", 0.4995, 0.3329, 0.5535], ["Ga", 0.667, 0.6671, 0.5538], ["Ga", 0.833, 0.0004, 0.5534], ["Ga", 0.6667, 0.1661, 0.5542], ["Ga", 0.8341, 0.5009, 0.5533], ["Ga", 1.0, 0.8331, 0.5531], ["Ga", 0.9994, 0.3343, 0.5536], ["N", 0.0, 0.5, 0.5396], ["N", 0.1667, 0.8333, 0.5396], ["N", 0.0, 0.0, 0.5396], ["N", 0.1667, 0.3333, 0.5396], ["N", 0.3333, 0.6667, 0.5396], ["N", 0.3333, 0.1667, 0.5396], ["N", 0.5, 0.5, 0.5396], ["N", 0.6667, 0.8333, 0.5396], ["N", 0.5, 0.0, 0.5396], ["N", 0.6667, 0.3333, 0.5396], ["N", 0.8333, 0.6667, 0.5396], ["N", 0.8333, 0.1667, 0.5396], ["Ga", 0.0, 0.5, 0.4971], ["Ga", 0.1667, 0.8333, 0.4971], ["Ga", 0.0, 0.0, 0.4971], ["Ga", 0.1667, 0.3333, 0.4971], ["Ga", 0.3333, 0.6667, 0.4971], ["Ga", 0.3333, 0.1667, 0.4971], ["Ga", 0.5, 0.5, 0.4971], ["Ga", 0.6667, 0.8333, 0.4971], ["Ga", 0.5, 0.0, 0.4971], ["Ga", 0.6667, 0.3333, 0.4971], ["Ga", 0.8333, 0.6667, 0.4971], ["Ga", 0.8333, 0.1667, 0.4971], ["N", 0.1667, 0.6667, 0.4832], ["N", 0.3333, 1.0, 0.4832], ["N", 0.1667, 0.1667, 0.4832], ["N", 0.3333, 0.5, 0.4832], ["N", 0.5, 0.8333, 0.4832], ["N", 0.5, 0.3333, 0.4832], ["N", 0.6667, 0.6667, 0.4832], ["N", 0.8333, 1.0, 0.4832], ["N", 0.6667, 0.1667, 0.4832], ["N", 0.8333, 0.5, 0.4832], ["N", 0.0, 0.8333, 0.4832], ["N", 1.0, 0.3333, 0.4832], ["Ga", 0.1667, 0.6667, 0.4406], ["Ga", 0.3333, 1.0, 0.4406], ["Ga", 0.1667, 0.1667, 0.4406], ["Ga", 0.3333, 0.5, 0.4406], ["Ga", 0.5, 0.8333, 0.4406], ["Ga", 0.5, 0.3333, 0.4406], ["Ga", 0.6667, 0.6667, 0.4406], ["Ga", 0.8333, 1.0, 0.4406], ["Ga", 0.6667, 0.1667, 0.4406], ["Ga", 0.8333, 0.5, 0.4406], ["Ga", 0.0, 0.8333, 0.4406], ["Ga", 1.0, 0.3333, 0.4406], ["N", 0.0, 0.5, 0.4267], ["N", 0.1667, 0.8333, 0.4267], ["N", 0.0, 0.0, 0.4267], ["N", 0.1667, 0.3333, 0.4267], ["N", 0.3333, 0.6667, 0.4267], ["N", 0.3333, 0.1667, 0.4267], ["N", 0.5, 0.5, 0.4267], ["N", 0.6667, 0.8333, 0.4267], ["N", 0.5, 0.0, 0.4267], ["N", 0.6667, 0.3333, 0.4267], ["N", 0.8333, 0.6667, 0.4267], ["N", 0.8333, 0.1667, 0.4267], ["Ga", 0.0, 0.5, 0.3841], ["Ga", 0.1667, 0.8333, 0.3841], ["Ga", 0.0, 0.0, 0.3841], ["Ga", 0.1667, 0.3333, 0.3841], ["Ga", 0.3333, 0.6667, 0.3841], ["Ga", 0.3333, 0.1667, 0.3841], ["Ga", 0.5, 0.5, 0.3841], ["Ga", 0.6667, 0.8333, 0.3841], ["Ga", 0.5, 0.0, 0.3841], ["Ga", 0.6667, 0.3333, 0.3841], ["Ga", 0.8333, 0.6667, 0.3841], ["Ga", 0.8333, 0.1667, 0.3841], ["N", 0.1667, 0.6667, 0.3702], ["N", 0.3333, 1.0, 0.3702], ["N", 0.1667, 0.1667, 0.3702], ["N", 0.3333, 0.5, 0.3702], ["N", 0.5, 0.8333, 0.3702], ["N", 0.5, 0.3333, 0.3702], ["N", 0.6667, 0.6667, 0.3702], ["N", 0.8333, 1.0, 0.3702], ["N", 0.6667, 0.1667, 0.3702], ["N", 0.8333, 0.5, 0.3702], ["N", 0.0, 0.8333, 0.3702], ["N", 1.0, 0.3333, 0.3702], ["H", 0.3333, 1.0, 0.3481], ["H", 0.1667, 0.1667, 0.3481], ["H", 0.3333, 0.5, 0.3481], ["H", 0.5, 0.8333, 0.3481], ["H", 0.6667, 0.6667, 0.3481], ["H", 0.6667, 0.1667, 0.3481], ["H", 0.8333, 0.5, 0.3481], ["H", 0.0, 0.8333, 0.3481], ["H", 1.0, 0.3333, 0.3481], ["Ga", 0.0039, 0.4975, 0.0039], ["Ga", 0.1631, 0.831, 0.0037], ["Ga", 0.0013, 0.9975, 0.9991], ["Ga", 0.1659, 0.3283, 0.9996], ["Ga", 0.334, 0.6668, 0.0033], ["Ga", 0.3358, 0.1691, 0.0001], ["Ga", 0.4973, 0.5033, 0.9959], ["Ga", 0.666, 0.8368, 0.9992], ["Ga", 0.4952, 0.0021, 0.0015], ["Ga", 0.6721, 0.3486, 0.0017], ["Ga", 0.8231, 0.6523, 0.0017], ["Ga", 0.8349, 0.1744, 0.9975], ["N", 0.1685, 0.6671, 0.0159], ["N", 0.3276, 0.0003, 0.0153], ["N", 0.1667, 0.1623, 0.0141], ["N", 0.332, 0.4978, 0.0135], ["N", 0.5006, 0.8372, 0.0144], ["N", 0.5013, 0.3405, 0.013], ["N", 0.6628, 0.6677, 0.0127], ["N", 0.835, 0.0047, 0.0111], ["N", 0.666, 0.1731, 0.0122], ["N", 0.8408, 0.4994, 0.0171], ["N", 0.99, 0.825, 0.0137], ["N", 0.0018, 0.33, 0.0146], ["Ga", 0.1671, 0.6666, 0.0579], ["Ga", 0.3329, 0.0008, 0.0573], ["Ga", 0.1667, 0.166, 0.0564], ["Ga", 0.3334, 0.4986, 0.0562], ["Ga", 0.5007, 0.8342, 0.0569], ["Ga", 0.4998, 0.3348, 0.0561], ["Ga", 0.6651, 0.6664, 0.0559], ["Ga", 0.8339, 0.0011, 0.0553], ["Ga", 0.6676, 0.168, 0.056], ["Ga", 0.8343, 0.5, 0.0585], ["Ga", 0.9981, 0.8325, 0.0567], ["Ga", 0.0004, 0.3318, 0.0568], ["N", 0.0, 0.5, 0.0704], ["N", 0.1667, 0.8333, 0.0704], ["N", 0.0, 0.0, 0.0704], ["N", 0.1667, 0.3333, 0.0704], ["N", 0.3333, 0.6667, 0.0704], ["N", 0.3333, 0.1667, 0.0704], ["N", 0.5, 0.5, 0.0704], ["N", 0.6667, 0.8333, 0.0704], ["N", 0.5, 0.0, 0.0704], ["N", 0.6667, 0.3333, 0.0704], ["N", 0.8333, 0.6667, 0.0704], ["N", 0.8333, 0.1667, 0.0704], ["Ga", 0.0, 0.5, 0.1129], ["Ga", 0.1667, 0.8333, 0.1129], ["Ga", 0.0, 0.0, 0.1129], ["Ga", 0.1667, 0.3333, 0.1129], ["Ga", 0.3333, 0.6667, 0.1129], ["Ga", 0.3333, 0.1667, 0.1129], ["Ga", 0.5, 0.5, 0.1129], ["Ga", 0.6667, 0.8333, 0.1129], ["Ga", 0.5, 0.0, 0.1129], ["Ga", 0.6667, 0.3333, 0.1129], ["Ga", 0.8333, 0.6667, 0.1129], ["Ga", 0.8333, 0.1667, 0.1129], ["N", 0.1667, 0.6667, 0.1269], ["N", 0.3333, 1.0, 0.1269], ["N", 0.1667, 0.1667, 0.1269], ["N", 0.3333, 0.5, 0.1269], ["N", 0.5, 0.8333, 0.1269], ["N", 0.5, 0.3333, 0.1269], ["N", 0.6667, 0.6667, 0.1269], ["N", 0.8333, 1.0, 0.1269], ["N", 0.6667, 0.1667, 0.1269], ["N", 0.8333, 0.5, 0.1269], ["N", 0.0, 0.8333, 0.1269], ["N", 1.0, 0.3333, 0.1269], ["Ga", 0.1667, 0.6667, 0.1694], ["Ga", 0.3333, 1.0, 0.1694], ["Ga", 0.1667, 0.1667, 0.1694], ["Ga", 0.3333, 0.5, 0.1694], ["Ga", 0.5, 0.8333, 0.1694], ["Ga", 0.5, 0.3333, 0.1694], ["Ga", 0.6667, 0.6667, 0.1694], ["Ga", 0.8333, 1.0, 0.1694], ["Ga", 0.6667, 0.1667, 0.1694], ["Ga", 0.8333, 0.5, 0.1694], ["Ga", 0.0, 0.8333, 0.1694], ["Ga", 1.0, 0.3333, 0.1694], ["N", 0.0, 0.5, 0.1833], ["N", 0.1667, 0.8333, 0.1833], ["N", 0.0, 0.0, 0.1833], ["N", 0.1667, 0.3333, 0.1833], ["N", 0.3333, 0.6667, 0.1833], ["N", 0.3333, 0.1667, 0.1833], ["N", 0.5, 0.5, 0.1833], ["N", 0.6667, 0.8333, 0.1833], ["N", 0.5, 0.0, 0.1833], ["N", 0.6667, 0.3333, 0.1833], ["N", 0.8333, 0.6667, 0.1833], ["N", 0.8333, 0.1667, 0.1833], ["Ga", 0.0, 0.5, 0.2259], ["Ga", 0.1667, 0.8333, 0.2259], ["Ga", 0.0, 0.0, 0.2259], ["Ga", 0.1667, 0.3333, 0.2259], ["Ga", 0.3333, 0.6667, 0.2259], ["Ga", 0.3333, 0.1667, 0.2259], ["Ga", 0.5, 0.5, 0.2259], ["Ga", 0.6667, 0.8333, 0.2259], ["Ga", 0.5, 0.0, 0.2259], ["Ga", 0.6667, 0.3333, 0.2259], ["Ga", 0.8333, 0.6667, 0.2259], ["Ga", 0.8333, 0.1667, 0.2259], ["N", 0.1667, 0.6667, 0.2398], ["N", 0.3333, 1.0, 0.2398], ["N", 0.1667, 0.1667, 0.2398], ["N", 0.3333, 0.5, 0.2398], ["N", 0.5, 0.8333, 0.2398], ["N", 0.5, 0.3333, 0.2398], ["N", 0.6667, 0.6667, 0.2398], ["N", 0.8333, 1.0, 0.2398], ["N", 0.6667, 0.1667, 0.2398], ["N", 0.8333, 0.5, 0.2398], ["N", 0.0, 0.8333, 0.2398], ["N", 1.0, 0.3333, 0.2398], ["H", 0.3333, 1.0, 0.262], ["H", 0.1667, 0.1667, 0.262], ["H", 0.3333, 0.5, 0.262], ["H", 0.5, 0.8333, 0.262], ["H", 0.6667, 0.6667, 0.262], ["H", 0.6667, 0.1667, 0.262], ["H", 0.8333, 0.5, 0.262], ["H", 0.0, 0.8333, 0.262], ["H", 1.0, 0.3333, 0.262], ["N", 0.3185, 0.7035, 0.872], ["Ti", 0.0616, 0.8605, 0.9361], ["Ti", 0.3844, 0.0323, 0.7444], ["O", 0.4747, 0.9571, 0.7069], ["Si", 0.2725, 0.9952, 0.8462], ["O", 0.0395, 0.6109, 0.8613], ["N", 0.5736, 0.4002, 0.8179], ["O", 0.3195, 0.1119, 0.7707], ["O", 0.111, 0.5163, 0.7566], ["N", 0.2574, 0.0085, 0.7116], ["N", 0.0474, 0.249, 0.8523], ["O", 0.5701, 0.7576, 0.8527], ["O", 0.727, 0.5121, 0.9703], ["Si", 0.4337, 0.6376, 0.8703], ["Si", 0.6563, 0.1614, 0.8844], ["Ti", 0.4273, 0.4546, 0.8161], ["Ti", 0.7896, 0.5093, 0.6703], ["O", 0.9167, 0.613, 0.8133], ["Ti", 0.6302, 0.3927, 0.7258], ["Ti", 0.8489, 0.8022, 0.7521], ["N", 0.2675, 0.8362, 0.7502], ["Ti", 0.1574, 0.6433, 0.944], ["O", 0.6186, 0.4889, 0.9175], ["O", 0.3207, 0.673, 0.9618], ["O", 0.6954, 0.7233, 0.7301], ["O", 0.7876, 0.9829, 0.7533], ["O", 0.0214, 0.5023, 0.9633], ["Ti", 0.4857, 0.744, 0.9373], ["O", 0.3681, 0.6904, 0.6976], ["N", 0.2736, 0.3033, 0.6978], ["Si", 0.6731, 0.9288, 0.8493], ["Si", 0.9306, 0.1517, 0.8806], ["Si", 0.0706, 0.6661, 0.8273], ["O", 0.4837, 0.9879, 0.6526], ["O", 0.6541, 0.862, 0.6496], ["O", 0.8413, 0.2248, 0.9589], ["N", 0.0584, 0.1602, 0.9037], ["N", 0.4874, 0.4299, 0.7438], ["N", 0.1267, 0.6634, 0.7074], ["Ti", 0.1985, 0.2466, 0.8722], ["Ti", 0.8322, 0.0063, 0.6712], ["Si", 0.9956, 0.8368, 0.662], ["N", 0.581, 0.992, 0.869], ["O", 0.5608, 0.1576, 0.9123], ["O", 0.17, 0.8419, 0.8295], ["Ti", 0.7454, 0.5205, 0.7947], ["Ti", 0.117, 0.4209, 0.7916], ["Si", 0.5682, 0.2475, 0.8294], ["O", 0.2097, 0.0947, 0.8562], ["N", 0.8607, 0.2552, 0.7355], ["O", 0.2196, 0.0149, 0.9216], ["N", 0.742, 0.4036, 0.7638], ["O", 0.7318, 0.6723, 0.7808], ["N", 0.4763, 0.6265, 0.9059], ["O", 0.1718, 0.3989, 0.6474], ["O", 0.4947, 0.7826, 0.749], ["Ti", 0.1123, 0.8079, 0.7251], ["Ti", 0.1877, 0.1602, 0.7827], ["O", 0.4495, 0.0032, 0.9635], ["O", 0.6345, 0.2637, 0.862], ["Ti", 0.9743, 0.4496, 0.7255], ["N", 0.3758, 0.1796, 0.6541], ["N", 0.2469, 0.3371, 0.8017], ["O", 0.5821, 0.0811, 0.7571], ["O", 0.7194, 0.9858, 0.816], ["Ti", 0.1903, 0.1949, 0.9333], ["O", 0.0334, 0.976, 0.9598], ["Ti", 0.4961, 0.8483, 0.6745], ["Ti", 0.538, 0.6205, 0.755], ["Ti", 0.1287, 0.0823, 0.716], ["Si", 0.7621, 0.5384, 0.9348], ["O", 0.3366, 0.5309, 0.7414], ["N", 0.8589, 0.6817, 0.6512], ["O", 0.1404, 0.7389, 0.911], ["N", 0.9761, 0.1059, 0.7009], ["O", 0.6948, 0.3615, 0.6479], ["O", 0.4398, 0.862, 0.9172], ["Ti", 0.9436, 0.1564, 0.7455], ["Ti", 0.9189, 0.107, 0.8223], ["O", 0.8188, 0.4348, 0.9247], ["Ti", 0.4449, 0.3501, 0.6745], ["O", 0.3231, 0.9501, 0.8758], ["O", 0.6358, 0.8325, 0.9595], ["O", 0.134, 0.5721, 0.8132], ["O", 0.3328, 0.7056, 0.6478], ["Ti", 0.2814, 0.6794, 0.7345], ["N", 0.1636, 0.2419, 0.7478], ["N", 0.0875, 0.4185, 0.6995], ["O", 0.9465, 0.7136, 0.7471], ["O", 0.8809, 0.7027, 0.9315], ["O", 0.8326, 0.4677, 0.707], ["O", 0.6771, 0.2255, 0.8096], ["O", 0.1455, 0.8655, 0.6495], ["O", 0.3667, 0.1965, 0.96], ["Ti", 0.408, 0.0847, 0.9358], ["O", 0.3741, 0.4857, 0.8543], ["O", 0.4824, 0.6045, 0.7942], ["O", 0.4621, 0.471, 0.6475], ["N", 0.3309, 0.3293, 0.9091], ["O", 0.961, 0.9602, 0.6491], ["O", 0.1371, 0.7909, 0.9635], ["O", 0.0022, 0.8632, 0.6969], ["Si", 0.3164, 0.3773, 0.7324], ["O", 0.4678, 0.5277, 0.9567], ["Ti", 0.0979, 0.2871, 0.679], ["Ti", 0.7496, 0.2422, 0.7732], ["Si", 0.4679, 0.4811, 0.922], ["O", 0.0148, 0.5377, 0.6513], ["O", 0.4133, 0.1035, 0.828], ["Si", 0.418, 0.8791, 0.8821], ["Ti", 0.9111, 0.3402, 0.9285], ["O", 0.1532, 0.2899, 0.9608], ["O", 0.0259, 0.0488, 0.8038], ["O", 0.6298, 0.4877, 0.6908], ["O", 0.6809, 0.9414, 0.6979], ["O", 0.108, 0.5069, 0.9105], ["O", 0.0326, 0.9802, 0.7486], ["Si", 0.1498, 0.634, 0.886], ["Ti", 0.1731, 0.585, 0.6731], ["N", 0.5117, 0.2233, 0.7091], ["Ti", 0.617, 0.9532, 0.7358], ["Ti", 0.4117, 0.0761, 0.6826], ["N", 0.8385, 0.0029, 0.8618], ["N", 0.8282, 0.2167, 0.8953], ["O", 0.8825, 0.1645, 0.6514], ["N", 0.9429, 0.2563, 0.7894]]}, "structure_after_r2scan": {"lattice_angstrom": [[9.567, 5.524, 0.0], [-9.567, 5.524, 0.0], [0.0, 0.0, 45.995]], "sites_fractional": [["Ga", 0.001, 0.5053, 0.6109], ["Ga", 0.1661, 0.8365, 0.6098], ["Ga", 0.9982, 0.9982, 0.6083], ["Ga", 0.1701, 0.3427, 0.6095], ["Ga", 0.3339, 0.671, 0.6084], ["Ga", 0.3409, 0.1683, 0.6136], ["Ga", 0.4977, 0.4984, 0.609], ["Ga", 0.6641, 0.8336, 0.6096], ["Ga", 0.4981, 0.9983, 0.6113], ["Ga", 0.6694, 0.335, 0.6085], ["Ga", 0.8342, 0.6668, 0.6101], ["Ga", 0.8386, 0.1684, 0.6111], ["N", 0.1659, 0.6701, 0.5958], ["N", 0.3349, 0.0019, 0.5966], ["N", 0.1699, 0.17, 0.5988], ["N", 0.3351, 0.5052, 0.5949], ["N", 0.5008, 0.8366, 0.5953], ["N", 0.5013, 0.3327, 0.5956], ["N", 0.6662, 0.6672, 0.5968], ["N", 0.8331, 0.001, 0.5958], ["N", 0.6684, 0.1642, 0.5977], ["N", 0.8359, 0.5025, 0.5951], ["N", 0.9992, 0.8343, 0.5947], ["N", 0.9992, 0.3367, 0.5965], ["Ga", 0.166, 0.6671, 0.5537], ["Ga", 0.3338, 0.0006, 0.5543], ["Ga", 0.1682, 0.1674, 0.5547], ["Ga", 0.3338, 0.501, 0.5531], ["Ga", 0.5001, 0.8342, 0.5534], ["Ga", 0.4997, 0.3327, 0.5537], ["Ga", 0.6669, 0.6668, 0.554], ["Ga", 0.833, 0.0002, 0.5535], ["Ga", 0.6668, 0.1656, 0.5544], ["Ga", 0.8343, 0.5008, 0.5534], ["Ga", 0.9998, 0.8329, 0.5531], ["Ga", 0.9994, 0.3341, 0.5539], ["N", 0.0, 0.5, 0.5396], ["N", 0.1667, 0.8333, 0.5396], ["N", 0.0, 0.0, 0.5396], ["N", 0.1667, 0.3333, 0.5396], ["N", 0.3333, 0.6667, 0.5396], ["N", 0.3333, 0.1667, 0.5396], ["N", 0.5, 0.5, 0.5396], ["N", 0.6667, 0.8333, 0.5396], ["N", 0.5, 0.0, 0.5396], ["N", 0.6667, 0.3333, 0.5396], ["N", 0.8333, 0.6667, 0.5396], ["N", 0.8333, 0.1667, 0.5396], ["Ga", 0.0, 0.5, 0.4971], ["Ga", 0.1667, 0.8333, 0.4971], ["Ga", 0.0, 0.0, 0.4971], ["Ga", 0.1667, 0.3333, 0.4971], ["Ga", 0.3333, 0.6667, 0.4971], ["Ga", 0.3333, 0.1667, 0.4971], ["Ga", 0.5, 0.5, 0.4971], ["Ga", 0.6667, 0.8333, 0.4971], ["Ga", 0.5, 0.0, 0.4971], ["Ga", 0.6667, 0.3333, 0.4971], ["Ga", 0.8333, 0.6667, 0.4971], ["Ga", 0.8333, 0.1667, 0.4971], ["N", 0.1667, 0.6667, 0.4832], ["N", 0.3333, 1.0, 0.4832], ["N", 0.1667, 0.1667, 0.4832], ["N", 0.3333, 0.5, 0.4832], ["N", 0.5, 0.8333, 0.4832], ["N", 0.5, 0.3333, 0.4832], ["N", 0.6667, 0.6667, 0.4832], ["N", 0.8333, 1.0, 0.4832], ["N", 0.6667, 0.1667, 0.4832], ["N", 0.8333, 0.5, 0.4832], ["N", 0.0, 0.8333, 0.4832], ["N", 1.0, 0.3333, 0.4832], ["Ga", 0.1667, 0.6667, 0.4406], ["Ga", 0.3333, 1.0, 0.4406], ["Ga", 0.1667, 0.1667, 0.4406], ["Ga", 0.3333, 0.5, 0.4406], ["Ga", 0.5, 0.8333, 0.4406], ["Ga", 0.5, 0.3333, 0.4406], ["Ga", 0.6667, 0.6667, 0.4406], ["Ga", 0.8333, 1.0, 0.4406], ["Ga", 0.6667, 0.1667, 0.4406], ["Ga", 0.8333, 0.5, 0.4406], ["Ga", 0.0, 0.8333, 0.4406], ["Ga", 1.0, 0.3333, 0.4406], ["N", 0.0, 0.5, 0.4267], ["N", 0.1667, 0.8333, 0.4267], ["N", 0.0, 0.0, 0.4267], ["N", 0.1667, 0.3333, 0.4267], ["N", 0.3333, 0.6667, 0.4267], ["N", 0.3333, 0.1667, 0.4267], ["N", 0.5, 0.5, 0.4267], ["N", 0.6667, 0.8333, 0.4267], ["N", 0.5, 0.0, 0.4267], ["N", 0.6667, 0.3333, 0.4267], ["N", 0.8333, 0.6667, 0.4267], ["N", 0.8333, 0.1667, 0.4267], ["Ga", 0.0, 0.5, 0.3841], ["Ga", 0.1667, 0.8333, 0.3841], ["Ga", 0.0, 0.0, 0.3841], ["Ga", 0.1667, 0.3333, 0.3841], ["Ga", 0.3333, 0.6667, 0.3841], ["Ga", 0.3333, 0.1667, 0.3841], ["Ga", 0.5, 0.5, 0.3841], ["Ga", 0.6667, 0.8333, 0.3841], ["Ga", 0.5, 0.0, 0.3841], ["Ga", 0.6667, 0.3333, 0.3841], ["Ga", 0.8333, 0.6667, 0.3841], ["Ga", 0.8333, 0.1667, 0.3841], ["N", 0.1667, 0.6667, 0.3702], ["N", 0.3333, 1.0, 0.3702], ["N", 0.1667, 0.1667, 0.3702], ["N", 0.3333, 0.5, 0.3702], ["N", 0.5, 0.8333, 0.3702], ["N", 0.5, 0.3333, 0.3702], ["N", 0.6667, 0.6667, 0.3702], ["N", 0.8333, 1.0, 0.3702], ["N", 0.6667, 0.1667, 0.3702], ["N", 0.8333, 0.5, 0.3702], ["N", 0.0, 0.8333, 0.3702], ["N", 1.0, 0.3333, 0.3702], ["H", 0.3333, 1.0, 0.3481], ["H", 0.1667, 0.1667, 0.3481], ["H", 0.3333, 0.5, 0.3481], ["H", 0.5, 0.8333, 0.3481], ["H", 0.6667, 0.6667, 0.3481], ["H", 0.6667, 0.1667, 0.3481], ["H", 0.8333, 0.5, 0.3481], ["H", 0.0, 0.8333, 0.3481], ["H", 1.0, 0.3333, 0.3481], ["Ga", 0.0032, 0.4959, 0.0037], ["Ga", 0.1628, 0.8292, 0.003], ["Ga", 0.001, 0.9958, 0.9988], ["Ga", 0.165, 0.3266, 0.9989], ["Ga", 0.3339, 0.6652, 0.0027], ["Ga", 0.336, 0.1677, 0.0], ["Ga", 0.4965, 0.5001, 0.9959], ["Ga", 0.6662, 0.8344, 0.9986], ["Ga", 0.4944, 0.0002, 0.0004], ["Ga", 0.6727, 0.3479, 0.0007], ["Ga", 0.8228, 0.6497, 0.0012], ["Ga", 0.8348, 0.1728, 0.997], ["N", 0.1687, 0.6658, 0.0157], ["N", 0.3276, 0.9986, 0.0151], ["N", 0.1666, 0.161, 0.014], ["N", 0.3316, 0.4961, 0.0134], ["N", 0.5007, 0.8359, 0.014], ["N", 0.5018, 0.3387, 0.0131], ["N", 0.6629, 0.665, 0.0126], ["N", 0.8347, 0.0031, 0.0112], ["N", 0.6652, 0.1714, 0.0118], ["N", 0.8405, 0.4981, 0.0171], ["N", 0.9903, 0.8235, 0.0136], ["N", 0.0015, 0.3286, 0.0146], ["Ga", 0.1671, 0.6666, 0.0576], ["Ga", 0.3329, 0.0006, 0.057], ["Ga", 0.1667, 0.1659, 0.0561], ["Ga", 0.3331, 0.4983, 0.0559], ["Ga", 0.5005, 0.8341, 0.0565], ["Ga", 0.5001, 0.3348, 0.0559], ["Ga", 0.6651, 0.6661, 0.0556], ["Ga", 0.8338, 0.001, 0.0551], ["Ga", 0.6672, 0.1679, 0.0555], ["Ga", 0.8342, 0.4998, 0.0583], ["Ga", 0.998, 0.8322, 0.0564], ["Ga", 0.0004, 0.3317, 0.0565], ["N", 0.0, 0.5, 0.0704], ["N", 0.1667, 0.8333, 0.0704], ["N", 0.0, 0.0, 0.0704], ["N", 0.1667, 0.3333, 0.0704], ["N", 0.3333, 0.6667, 0.0704], ["N", 0.3333, 0.1667, 0.0704], ["N", 0.5, 0.5, 0.0704], ["N", 0.6667, 0.8333, 0.0704], ["N", 0.5, 0.0, 0.0704], ["N", 0.6667, 0.3333, 0.0704], ["N", 0.8333, 0.6667, 0.0704], ["N", 0.8333, 0.1667, 0.0704], ["Ga", 0.0, 0.5, 0.1129], ["Ga", 0.1667, 0.8333, 0.1129], ["Ga", 0.0, 0.0, 0.1129], ["Ga", 0.1667, 0.3333, 0.1129], ["Ga", 0.3333, 0.6667, 0.1129], ["Ga", 0.3333, 0.1667, 0.1129], ["Ga", 0.5, 0.5, 0.1129], ["Ga", 0.6667, 0.8333, 0.1129], ["Ga", 0.5, 0.0, 0.1129], ["Ga", 0.6667, 0.3333, 0.1129], ["Ga", 0.8333, 0.6667, 0.1129], ["Ga", 0.8333, 0.1667, 0.1129], ["N", 0.1667, 0.6667, 0.1269], ["N", 0.3333, 1.0, 0.1269], ["N", 0.1667, 0.1667, 0.1269], ["N", 0.3333, 0.5, 0.1269], ["N", 0.5, 0.8333, 0.1269], ["N", 0.5, 0.3333, 0.1269], ["N", 0.6667, 0.6667, 0.1269], ["N", 0.8333, 1.0, 0.1269], ["N", 0.6667, 0.1667, 0.1269], ["N", 0.8333, 0.5, 0.1269], ["N", 0.0, 0.8333, 0.1269], ["N", 1.0, 0.3333, 0.1269], ["Ga", 0.1667, 0.6667, 0.1694], ["Ga", 0.3333, 1.0, 0.1694], ["Ga", 0.1667, 0.1667, 0.1694], ["Ga", 0.3333, 0.5, 0.1694], ["Ga", 0.5, 0.8333, 0.1694], ["Ga", 0.5, 0.3333, 0.1694], ["Ga", 0.6667, 0.6667, 0.1694], ["Ga", 0.8333, 1.0, 0.1694], ["Ga", 0.6667, 0.1667, 0.1694], ["Ga", 0.8333, 0.5, 0.1694], ["Ga", 0.0, 0.8333, 0.1694], ["Ga", 1.0, 0.3333, 0.1694], ["N", 0.0, 0.5, 0.1833], ["N", 0.1667, 0.8333, 0.1833], ["N", 0.0, 0.0, 0.1833], ["N", 0.1667, 0.3333, 0.1833], ["N", 0.3333, 0.6667, 0.1833], ["N", 0.3333, 0.1667, 0.1833], ["N", 0.5, 0.5, 0.1833], ["N", 0.6667, 0.8333, 0.1833], ["N", 0.5, 0.0, 0.1833], ["N", 0.6667, 0.3333, 0.1833], ["N", 0.8333, 0.6667, 0.1833], ["N", 0.8333, 0.1667, 0.1833], ["Ga", 0.0, 0.5, 0.2259], ["Ga", 0.1667, 0.8333, 0.2259], ["Ga", 0.0, 0.0, 0.2259], ["Ga", 0.1667, 0.3333, 0.2259], ["Ga", 0.3333, 0.6667, 0.2259], ["Ga", 0.3333, 0.1667, 0.2259], ["Ga", 0.5, 0.5, 0.2259], ["Ga", 0.6667, 0.8333, 0.2259], ["Ga", 0.5, 0.0, 0.2259], ["Ga", 0.6667, 0.3333, 0.2259], ["Ga", 0.8333, 0.6667, 0.2259], ["Ga", 0.8333, 0.1667, 0.2259], ["N", 0.1667, 0.6667, 0.2398], ["N", 0.3333, 1.0, 0.2398], ["N", 0.1667, 0.1667, 0.2398], ["N", 0.3333, 0.5, 0.2398], ["N", 0.5, 0.8333, 0.2398], ["N", 0.5, 0.3333, 0.2398], ["N", 0.6667, 0.6667, 0.2398], ["N", 0.8333, 1.0, 0.2398], ["N", 0.6667, 0.1667, 0.2398], ["N", 0.8333, 0.5, 0.2398], ["N", 0.0, 0.8333, 0.2398], ["N", 1.0, 0.3333, 0.2398], ["H", 0.3333, 1.0, 0.262], ["H", 0.1667, 0.1667, 0.262], ["H", 0.3333, 0.5, 0.262], ["H", 0.5, 0.8333, 0.262], ["H", 0.6667, 0.6667, 0.262], ["H", 0.6667, 0.1667, 0.262], ["H", 0.8333, 0.5, 0.262], ["H", 0.0, 0.8333, 0.262], ["H", 1.0, 0.3333, 0.262], ["N", 0.3166, 0.6929, 0.8718], ["Ti", 0.058, 0.8551, 0.936], ["Ti", 0.3853, 0.0225, 0.7448], ["O", 0.4745, 0.9461, 0.7063], ["Si", 0.2734, 0.9841, 0.8465], ["O", 0.0367, 0.5984, 0.8616], ["N", 0.5701, 0.386, 0.8178], ["O", 0.3192, 0.1012, 0.7708], ["O", 0.1094, 0.5045, 0.7573], ["N", 0.2586, 0.9969, 0.7115], ["N", 0.0471, 0.2363, 0.8524], ["O", 0.568, 0.745, 0.853], ["O", 0.7282, 0.5044, 0.9698], ["Si", 0.4304, 0.6256, 0.8704], ["Si", 0.6552, 0.1501, 0.8845], ["Ti", 0.426, 0.4429, 0.8166], ["Ti", 0.7962, 0.5004, 0.6701], ["O", 0.9181, 0.6015, 0.8131], ["Ti", 0.6321, 0.3824, 0.7257], ["Ti", 0.8525, 0.7842, 0.7524], ["N", 0.2707, 0.8254, 0.7501], ["Ti", 0.1551, 0.6364, 0.944], ["O", 0.6167, 0.4778, 0.9175], ["O", 0.3188, 0.6652, 0.9616], ["O", 0.6974, 0.7089, 0.7306], ["O", 0.7894, 0.9726, 0.7528], ["O", 0.0169, 0.4985, 0.9634], ["Ti", 0.4857, 0.7315, 0.9374], ["O", 0.368, 0.6786, 0.6976], ["N", 0.2715, 0.2916, 0.6982], ["Si", 0.6718, 0.9162, 0.8497], ["Si", 0.9302, 0.14, 0.8807], ["Si", 0.0704, 0.6552, 0.8278], ["O", 0.483, 0.9791, 0.6523], ["O", 0.6538, 0.8542, 0.6494], ["O", 0.8414, 0.2187, 0.9586], ["N", 0.0578, 0.1476, 0.9036], ["N", 0.4864, 0.4184, 0.7428], ["N", 0.1286, 0.6531, 0.7076], ["Ti", 0.1979, 0.2366, 0.8716], ["Ti", 0.8303, 0.9977, 0.6715], ["Si", 0.9951, 0.8291, 0.6619], ["N", 0.5808, 0.9818, 0.8689], ["O", 0.5608, 0.1468, 0.9127], ["O", 0.1696, 0.8311, 0.8299], ["Ti", 0.7444, 0.5056, 0.7955], ["Ti", 0.1169, 0.4111, 0.7922], ["Si", 0.5674, 0.2351, 0.8299], ["O", 0.2113, 0.0863, 0.8553], ["N", 0.8602, 0.2446, 0.7358], ["O", 0.2175, 0.0074, 0.9217], ["N", 0.7412, 0.3917, 0.7638], ["O", 0.7309, 0.6549, 0.7809], ["N", 0.4723, 0.6128, 0.9058], ["O", 0.1715, 0.3889, 0.6481], ["O", 0.4962, 0.7688, 0.7487], ["Ti", 0.1146, 0.7973, 0.7256], ["Ti", 0.1863, 0.1471, 0.7835], ["O", 0.4434, 0.9929, 0.9625], ["O", 0.6328, 0.2531, 0.8625], ["Ti", 0.974, 0.4402, 0.7263], ["N", 0.3822, 0.1751, 0.6541], ["N", 0.247, 0.3247, 0.8014], ["O", 0.582, 0.0687, 0.7571], ["O", 0.7185, 0.9706, 0.8161], ["Ti", 0.1882, 0.1887, 0.9334], ["O", 0.0306, 0.9708, 0.9598], ["Ti", 0.4959, 0.8392, 0.6747], ["Ti", 0.5397, 0.6079, 0.7552], ["Ti", 0.1282, 0.0681, 0.7167], ["Si", 0.7617, 0.5299, 0.9343], ["O", 0.334, 0.5166, 0.7423], ["N", 0.8593, 0.6729, 0.651], ["O", 0.141, 0.7308, 0.9108], ["N", 0.9765, 0.0935, 0.7008], ["O", 0.7039, 0.3537, 0.6476], ["O", 0.4428, 0.8482, 0.917], ["Ti", 0.9433, 0.1467, 0.7457], ["Ti", 0.9152, 0.0951, 0.8218], ["O", 0.8194, 0.4283, 0.9234], ["Ti", 0.4448, 0.344, 0.6748], ["O", 0.3237, 0.9409, 0.8764], ["O", 0.638, 0.8228, 0.9593], ["O", 0.1369, 0.5643, 0.8137], ["O", 0.3331, 0.6974, 0.6479], ["Ti", 0.2829, 0.6671, 0.7347], ["N", 0.1606, 0.2248, 0.7479], ["N", 0.0872, 0.4094, 0.6999], ["O", 0.9426, 0.6911, 0.7458], ["O", 0.8794, 0.6947, 0.9312], ["O", 0.832, 0.4545, 0.707], ["O", 0.6789, 0.217, 0.8101], ["O", 0.1451, 0.8613, 0.6489], ["O", 0.3663, 0.1919, 0.9602], ["Ti", 0.4059, 0.0811, 0.9354], ["O", 0.3686, 0.4721, 0.8547], ["O", 0.4818, 0.5904, 0.7944], ["O", 0.4613, 0.4633, 0.6476], ["N", 0.3304, 0.317, 0.9091], ["O", 0.958, 0.9508, 0.6489], ["O", 0.1336, 0.7853, 0.9632], ["O", 0.0045, 0.854, 0.6966], ["Si", 0.3138, 0.3637, 0.7329], ["O", 0.467, 0.5198, 0.9566], ["Ti", 0.0977, 0.2772, 0.68], ["Ti", 0.7484, 0.2312, 0.7734], ["Si", 0.4661, 0.4697, 0.9221], ["O", 0.0169, 0.5317, 0.6514], ["O", 0.4142, 0.0898, 0.8281], ["Si", 0.4182, 0.8685, 0.8822], ["Ti", 0.9093, 0.3319, 0.9277], ["O", 0.1511, 0.2867, 0.9604], ["O", 0.0187, 0.0352, 0.8028], ["O", 0.6309, 0.4737, 0.6901], ["O", 0.6796, 0.9296, 0.6981], ["O", 0.1059, 0.4972, 0.9107], ["O", 0.0356, 0.9583, 0.7487], ["Si", 0.149, 0.6243, 0.886], ["Ti", 0.1752, 0.5753, 0.6734], ["N", 0.5156, 0.2117, 0.7096], ["Ti", 0.6184, 0.9411, 0.7362], ["Ti", 0.4138, 0.0667, 0.6829], ["N", 0.8368, 0.9916, 0.8622], ["N", 0.8281, 0.2069, 0.8951], ["O", 0.88, 0.1552, 0.6513], ["N", 0.9431, 0.2479, 0.7898]]}, "definitions": "The barrier for holes is the channel's valence edge less the insulator's, and that for electrons is the insulator's conduction edge less the channel's. By our own rule, the glass's valence edge passes over one filled level for every 20 anions, which in oxides usually puts it 0.2 to 0.7 eV under the highest, and with nitrogen can put it further. Its conduction edge passes over up to as many empty levels that are spread over fewer than ten atoms.", "run_times": ["r²SCAN and HSE06 on the channel's crystal (4 atoms): 11 s on 16 vCPUs (Intel Xeon).", "melt, quench and vibrations of the glass with PET-MAD, 6 runs (110 atoms): 1,357 to 1,511 s each on 4 vCPUs (Intel Xeon).", "r²SCAN relaxation of the glass in the DFT code, 6 runs (110 atoms): 198 to 431 s each on 16 vCPUs (AMD EPYC, Intel Xeon).", "levels of the glass in the DFT code, once with HSE06 and twice with dielectric-dependent PBE0, 6 runs (110 atoms): 346 to 658 s each on 16 vCPUs (AMD EPYC, Intel Xeon).", "melt and quench of the insulator on the channel with PET-MAD, 10 runs (294 atoms): 707 to 3,909 s each on 16 vCPUs (AMD EPYC, Intel Xeon).", "r²SCAN relaxation of the stack in the DFT code, 10 runs (384 atoms): 303 to 1,377 s each on 16 vCPUs (AMD EPYC, Intel Xeon)."]}